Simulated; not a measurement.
{"formula": "Li2SmTmSe4", "space_group": "P2/m", "property": "orbital make-up of the electronic states", "method": {"name": "r²SCAN, with Löwdin's projections of the states", "program": "our DFT code", "known_error": "In our tests on 61 crystals, our DFT code and VASP agreed within 0.05 eV on a centre and 1 point on a share nine times in ten, but another choice of orbitals often changes a share by 10 to 60% of itself, and typically moves a centre by 0.1 eV, or by 0.3 for an early metal's d and 0.7 for a metal's p."}, "notes": ["Our DFT code projects the states on free atoms' orbitals, made orthogonal by Löwdin's method, and our own script averages over energy, so counts and shares are approximate.", "A shell's centre is the mean energy of the middle 80% of its filled states, over all its element's atoms, and its marks are the means around their 10% and 90% points. Its count includes its share of the bonds, so a formally empty shell has one too.", "Energies are from the valence-band top, and states are counted down to −17 eV. A shell may have gaps between its marks, so its centre is a mean and needn't be a level. Weight in a distant band can pull a mark far out, and the centre too.", "The shares of the highest filled and the lowest empty state are means over any states that are degenerate with them. Those within 0.3 eV can differ, since a flatter band nearby can outweigh that state.", "The rest of the states lies in shells that aren't named, such as most elements' outer s, or in no orbital, as between the atoms. Most metals' empty p shells aren't projected on, so their neighbours' counts and shares take in part of that weight.", "The d shells of Sm and Tm are wide enough to take in part of the neighbours' states, so their weight in the filled states can be too high.", "These states are calculated without spin–orbit coupling, which would split Se 4p.", "The remaining notes are on the crystal's structure and ground state.", "Sm and Tm are calculated as trivalent, with their 4f electrons held in the core, so those moments and levels are left out. Their PAW files are pslibrary's, regenerated with an added f projector that was set by agreement with VASP.", "Sm's empty 4f level may really lie below the conduction band, and narrow the gap. Tm's empty 4f level may really lie below the conduction band, and narrow the gap.", "The gap in r²SCAN is typically 20 to 30% too narrow, by our tests."], "structure": {"cell": {"a": 6.906, "b": 4.072, "c": 7.058, "beta": 109.9}, "sites": [["Li", "1a", 0, 0, 0], ["Li", "1f", 0, 0.5, 0.5], ["Sm", "1e", 0.5, 0.5, 0], ["Tm", "1g", 0.5, 0, 0.5], ["Se", "2m", 0.2462, 0, 0.7408], ["Se", "2n", 0.2501, 0.5, 0.2576]], "relaxed_in": "r²SCAN", "starting_structure": "a calculated one from the Alexandria database"}, "values": {"filled_shells": {"Sm 5d": {"electrons_per_atom": 1.9, "centre_eV": null, "lower_mark_eV": null, "upper_mark_eV": -1.2}, "Tm 5d": {"electrons_per_atom": 1.8, "centre_eV": null, "lower_mark_eV": null, "upper_mark_eV": -1.2}, "Se 4p": {"electrons_per_atom": 4.9, "centre_eV": -1.87, "lower_mark_eV": -3.2, "upper_mark_eV": -0.7}}, "shares_within_0.3_eV_of_the_valence_band_top_percent": {"Se 4p": 96, "Sm 5d": 1, "Tm 5d": 1, "the rest": 2}, "shares_within_0.3_eV_of_the_conduction_band_bottom_percent": {"Sm 5d": 49, "Tm 5d": 33, "Se 4p": 10, "the rest": 8}, "shares_of_the_highest_filled_state_percent": {"Se 4p": 98, "the rest": 2}, "shares_of_the_lowest_empty_state_percent": {"Sm 5d": 44, "Tm 5d": 40, "Se 4p": 8, "the rest": 7}}, "ground_state": {"method": "r²SCAN", "program": "our DFT code", "energy_above_hull_meV_per_atom": 5, "magnetic_order_without_4f_moments": "none"}, "notes_on_the_results": {"notes": ["Part of Sm 5d lies far down, among the s bands, which pull its lower mark down to −10.5 eV, and can pull its centre too, which comes out at −2.89 eV, so neither is given as a value.", "Part of Tm 5d lies far down, among the s bands, which pull its lower mark down to −11.5 eV, and can pull its centre too, which comes out at −3.09 eV, so neither is given as a value."]}, "run_times": {"this_property": ["Our DFT code, r²SCAN single point with density of states (8 atoms, 96 k-points, 1,134-point k-mesh for the density of states): 29 s on 16 vCPUs (Intel Xeon)."]}}